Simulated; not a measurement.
{"material": "monolayer MoS₂ on Tl(10-10)", "family": "contacts to monolayer semiconductors", "design": {"channel": "MoS2", "contact": "Tl", "face": "(10-10)"}, "system": "monolayer MoS₂ on Tl(10-10)", "channel": "MoS₂", "contact": "Tl", "contact_structure": "hcp", "contact_face": "(10-10)", "method": "One unstrained sheet on a slab of the contact, relaxed in r²SCAN+rVV10 by our DFT code, with 0.1 eV of Gaussian smearing, from a structure that the learned potential PET-MAD had chosen and relaxed. The free sheet's HSE06 band edges, with spin–orbit shifts from r²SCAN in VASP, are placed by the electrostatic potential at the sheet's innermost atoms. The values are the cells' weighted mean.", "check_against_measurements": {"summary": "Against published spectra of 18 monolayers on clean conductors (such as those of Bruix et al.), hole barriers were 0.20 eV off (root mean square, and 0.64 at worst), and the change from one channel to another 0.13 eV off, while three monolayer transistors' electron barriers (Xing et al. and Liu et al.) were 0.16 to 0.63 eV under the calculated ones. The change from one contact to another is much less sure: in those spectra it was 0.23 eV off, no better than predicting no change (0.20), and in devices, mostly of thicker flakes that were calculated as one sheet, it was 0.34 eV off against 0.42, a gain that rests on one laboratory's series, with only 5 of 14 large calculated changes measured at half their size or more. One more measured contact gave no result, as its relaxation didn't settle. A later comparison, with one spectrum each of MoSSe, WSSe, PtTe₂, phosphorene, arsenene and PbI₂ (such as that of Sakano et al.), was worse: their hole barriers were 0.38 eV off (0.73 for phosphorene), and a change of channel 0.41 eV, against 0.73 for predicting none. Beyond those, only the dichalcogenides of Mo and W, PtSe₂, InSe and GaSe were compared. The other properties, the metallic compounds and most of the other contacts weren't.", "properties": {"electron barrier": {"bar": "missed, with an error of 0.23 eV in a change of contact in spectra, against 0.20 for predicting no change, though it met the bar in devices and, over all the spectra, for a change of channel", "least_change_taken_as_resolved": "0.45 eV"}, "hole barrier": {"bar": "missed, with an error of 0.23 eV in a change of contact in spectra, against 0.20 for predicting no change, though it met the bar in devices and, over all the spectra, for a change of channel", "least_change_taken_as_resolved": "0.45 eV"}}, "failed": {"a barrier's change between two contacts, against spectra": "an error in a change of 0.23 eV, against a bar of 0.40 and 0.20 for predicting no change, though it beat that against devices"}}, "limits": "This is an ideal, clean and static contact to an undoped sheet, unlike a metal that is evaporated straight onto one. The free sheet's edges are moved rigidly, which leaves out the contact's screening of the gap and the mixing of their states. Barriers read from transistors can be far lower. Only pure Fe, Co and Ni have spin, and no charge density wave is looked for. The sheet can shift one thin slab's work function by up to about 0.3 eV.", "definitions": "The electron barrier is the sheet's conduction edge less the Fermi level, and the hole barrier the Fermi level less its valence edge. The spacing is between the two facing planes of atoms. The work of separation parts the two without letting either relax.", "free_sheet": {"structure": "2H", "lattice_A": [3.172, 3.172], "ionisation_energy_eV": 6.305, "electron_affinity_eV": 4.228}, "values": {"electron_barrier_eV": 0.249, "hole_barrier_eV": 1.829, "work_function_of_slab_underside_eV": 3.657, "vacuum_level_change_on_adding_sheet_eV": 0.832, "rigid_work_of_separation_J_per_m2": 0.457, "spacing_between_outer_planes_A": 2.913}, "cells": [{"contact_thickness": "6 planes", "contact_strains": [0.0065, 0.0048], "area_A2": 174.3, "weight": 0.5, "values": {"electron_barrier_eV": 0.295, "hole_barrier_eV": 1.783, "work_function_of_slab_underside_eV": 3.693, "vacuum_level_change_on_adding_sheet_eV": 0.846, "rigid_work_of_separation_J_per_m2": 0.485, "spacing_between_outer_planes_A": 2.853}, "largest_force_eV_per_A": 0.008, "structure_from_learned_potential": {"cell_A": [[0.0, 5.495, 0.0], [-31.723, 0.0, 0.0], [0.0, 0.0, 26.663]], "symbols": ["Mo", "S", "S", "Mo", "S", "S", "Mo", "S", "S", "Mo", "S", "S", "Mo", "S", "S", "Mo", "S", "S", "Mo", "S", "S", "Mo", "S", "S", "Mo", "S", "S", "Mo", "S", "S", "Mo", "S", "S", "Mo", "S", "S", "Mo", "S", "S", "Mo", "S", "S", "Mo", "S", "S", "Mo", "S", "S", "Mo", "S", "S", "Mo", "S", "S", "Mo", "S", "S", "Mo", "S", "S", "Tl", "Tl", "Tl", "Tl", "Tl", "Tl", "Tl", "Tl", "Tl", "Tl", "Tl", "Tl", "Tl", "Tl", "Tl", "Tl", "Tl", "Tl", "Tl", "Tl", "Tl", "Tl", "Tl", "Tl", "Tl", "Tl", "Tl", "Tl", "Tl", "Tl", "Tl", "Tl", "Tl", "Tl", "Tl", "Tl", "Tl", "Tl", "Tl", "Tl", "Tl", "Tl", "Tl", "Tl", "Tl", "Tl", "Tl", "Tl", "Tl", "Tl", "Tl", "Tl", "Tl", "Tl"], "positions_A": [[-29.615, 4.965, 18.088], [-29.618, 6.799, 19.647], [-29.613, 6.797, 16.532], [-31.201, 7.717, 18.086], [-31.204, 9.548, 19.646], [-31.197, 9.549, 16.53], [-26.443, 4.962, 18.092], [-26.445, 6.795, 19.651], [-26.441, 6.792, 16.536], [-28.029, 7.709, 18.09], [-28.032, 9.541, 19.65], [-28.026, 9.541, 16.535], [-23.271, 4.965, 18.09], [-23.271, 6.798, 19.65], [-23.27, 6.797, 16.534], [-24.858, 7.709, 18.091], [-24.858, 9.541, 19.651], [-24.857, 9.541, 16.536], [-20.1, 4.974, 18.09], [-20.099, 6.808, 19.649], [-20.096, 6.809, 16.535], [-21.686, 7.717, 18.09], [-21.686, 9.547, 19.65], [-21.686, 9.548, 16.534], [-16.927, 4.986, 18.093], [-16.928, 6.821, 19.652], [-16.923, 6.823, 16.539], [-18.513, 7.73, 18.091], [-18.515, 9.558, 19.652], [-18.512, 9.561, 16.534], [-13.755, 4.995, 18.099], [-13.756, 6.831, 19.657], [-13.751, 6.834, 16.546], [-15.341, 7.743, 18.095], [-15.344, 9.57, 19.657], [-15.339, 9.574, 16.538], [-10.583, 4.999, 18.101], [-10.583, 6.835, 19.658], [-10.583, 6.837, 16.549], [-12.169, 7.751, 18.1], [-12.17, 9.577, 19.663], [-12.168, 9.581, 16.542], [-7.411, 4.995, 18.096], [-7.409, 6.831, 19.654], [-7.414, 6.834, 16.543], [-8.997, 7.75, 18.098], [-8.996, 9.577, 19.661], [-8.998, 9.581, 16.54], [-4.238, 4.986, 18.088], [-4.237, 6.821, 19.648], [-4.241, 6.823, 16.535], [-5.824, 7.743, 18.091], [-5.822, 9.57, 19.653], [-5.825, 9.573, 16.534], [-1.065, 4.974, 18.085], [-1.067, 6.808, 19.645], [-1.065, 6.809, 16.531], [-2.651, 7.729, 18.086], [-2.651, 9.558, 19.647], [-2.65, 9.561, 16.53], [0.01, 0.04, 13.531], [-3.511, -0.001, 13.532], [-7.039, -0.034, 13.545], [-10.568, -0.049, 13.558], [-14.1, -0.034, 13.546], [-17.632, 0.001, 13.532], [-21.159, 0.044, 13.532], [-24.677, 0.069, 13.54], [-28.2, 0.067, 13.539], [-29.96, 2.799, 12.937], [-1.754, 2.766, 12.958], [-5.274, 2.729, 12.961], [-8.801, 2.706, 12.945], [-12.336, 2.706, 12.948], [-15.866, 2.73, 12.961], [-19.392, 2.768, 12.958], [-22.913, 2.802, 12.936], [-26.437, 2.812, 12.94], [-29.961, 0.0, 10.503], [-1.762, 0.0, 10.503], [-5.287, 0.0, 10.503], [-8.812, 0.0, 10.503], [-12.337, 0.0, 10.503], [-15.862, 0.0, 10.503], [-19.386, 0.0, 10.503], [-22.911, 0.0, 10.503], [-26.436, 0.0, 10.503], [-28.198, 2.747, 9.994], [-31.723, 2.747, 9.994], [-3.525, 2.747, 9.994], [-7.05, 2.747, 9.994], [-10.574, 2.747, 9.994], [-14.099, 2.747, 9.994], [-17.624, 2.747, 9.994], [-21.149, 2.747, 9.994], [-24.673, 2.747, 9.994], [-28.198, 0.0, 7.588], [-31.723, 0.0, 7.588], [-3.525, 0.0, 7.588], [-7.05, 0.0, 7.588], [-10.574, 0.0, 7.588], [-14.099, 0.0, 7.588], [-17.624, 0.0, 7.588], [-21.149, 0.0, 7.588], [-24.673, 0.0, 7.588], [-26.436, 2.747, 7.0], [-29.961, 2.747, 7.0], [-1.762, 2.747, 7.0], [-5.287, 2.747, 7.0], [-8.812, 2.747, 7.0], [-12.337, 2.747, 7.0], [-15.862, 2.747, 7.0], [-19.386, 2.747, 7.0], [-22.911, 2.747, 7.0]]}, "structure_after_dft": {"cell_A": [[0.0, 5.495, 0.0], [-31.723, 0.0, 0.0], [0.0, 0.0, 26.663]], "symbols": ["Mo", "S", "S", "Mo", "S", "S", "Mo", "S", "S", "Mo", "S", "S", "Mo", "S", "S", "Mo", "S", "S", "Mo", "S", "S", "Mo", "S", "S", "Mo", "S", "S", "Mo", "S", "S", "Mo", "S", "S", "Mo", "S", "S", "Mo", "S", "S", "Mo", "S", "S", "Mo", "S", "S", "Mo", "S", "S", "Mo", "S", "S", "Mo", "S", "S", "Mo", "S", "S", "Mo", "S", "S", "Tl", "Tl", "Tl", "Tl", "Tl", "Tl", "Tl", "Tl", "Tl", "Tl", "Tl", "Tl", "Tl", "Tl", "Tl", "Tl", "Tl", "Tl", "Tl", "Tl", "Tl", "Tl", "Tl", "Tl", "Tl", "Tl", "Tl", "Tl", "Tl", "Tl", "Tl", "Tl", "Tl", "Tl", "Tl", "Tl", "Tl", "Tl", "Tl", "Tl", "Tl", "Tl", "Tl", "Tl", "Tl", "Tl", "Tl", "Tl", "Tl", "Tl", "Tl", "Tl", "Tl", "Tl"], "positions_A": [[-29.614, 4.965, 17.986], [-29.609, 6.795, 19.545], [-29.621, 6.795, 16.42], [-31.2, 7.716, 17.996], [-31.193, 9.549, 19.551], [-31.209, 9.549, 16.432], [-26.44, 4.961, 17.979], [-26.44, 6.79, 19.538], [-26.44, 6.79, 16.413], [-28.027, 7.706, 17.983], [-28.024, 9.54, 19.538], [-28.03, 9.54, 16.421], [-23.266, 4.966, 17.987], [-23.272, 6.795, 19.546], [-23.259, 6.795, 16.421], [-24.854, 7.706, 17.984], [-24.856, 9.54, 19.538], [-24.85, 9.54, 16.421], [-20.093, 4.978, 18.005], [-20.101, 6.808, 19.564], [-20.082, 6.808, 16.442], [-21.68, 7.717, 17.998], [-21.687, 9.55, 19.552], [-21.671, 9.55, 16.433], [-16.92, 4.993, 18.024], [-16.928, 6.824, 19.583], [-16.911, 6.826, 16.463], [-18.508, 7.733, 18.018], [-18.515, 9.565, 19.573], [-18.497, 9.566, 16.451], [-13.749, 5.004, 18.038], [-13.753, 6.837, 19.596], [-13.744, 6.839, 16.479], [-15.336, 7.75, 18.036], [-15.34, 9.58, 19.591], [-15.328, 9.582, 16.465], [-10.579, 5.008, 18.042], [-10.578, 6.842, 19.601], [-10.579, 6.844, 16.484], [-12.164, 7.76, 18.045], [-12.166, 9.589, 19.6], [-12.162, 9.592, 16.472], [-7.408, 5.004, 18.037], [-7.404, 6.836, 19.595], [-7.414, 6.839, 16.478], [-8.993, 7.76, 18.045], [-8.991, 9.589, 19.6], [-8.996, 9.592, 16.472], [-4.237, 4.992, 18.023], [-4.23, 6.824, 19.581], [-4.246, 6.825, 16.462], [-5.822, 7.749, 18.035], [-5.817, 9.58, 19.589], [-5.83, 9.582, 16.464], [-1.064, 4.977, 18.003], [-1.056, 6.808, 19.562], [-1.075, 6.808, 16.44], [-2.65, 7.732, 18.017], [-2.642, 9.564, 19.571], [-2.66, 9.565, 16.449], [0.025, 0.051, 13.593], [-3.498, 0.002, 13.595], [-7.031, -0.046, 13.597], [-10.573, -0.066, 13.603], [-14.114, -0.047, 13.598], [-17.648, -0.0, 13.596], [-21.171, 0.05, 13.593], [-24.681, 0.081, 13.593], [-28.188, 0.081, 13.593], [-29.946, 2.805, 12.944], [-1.74, 2.77, 12.937], [-5.267, 2.728, 12.928], [-8.803, 2.698, 12.927], [-12.342, 2.698, 12.927], [-15.878, 2.726, 12.929], [-19.405, 2.768, 12.936], [-22.923, 2.804, 12.944], [-26.434, 2.818, 12.949], [-29.961, 0.0, 10.678], [-1.762, 0.0, 10.678], [-5.287, 0.0, 10.678], [-8.812, 0.0, 10.678], [-12.337, 0.0, 10.678], [-15.862, 0.0, 10.678], [-19.386, 0.0, 10.678], [-22.911, 0.0, 10.678], [-26.436, 0.0, 10.678], [-28.198, 2.747, 10.021], [-31.723, 2.747, 10.021], [-3.525, 2.747, 10.021], [-7.05, 2.747, 10.021], [-10.574, 2.747, 10.021], [-14.099, 2.747, 10.021], [-17.624, 2.747, 10.021], [-21.149, 2.747, 10.021], [-24.673, 2.747, 10.021], [-28.198, 0.0, 7.776], [-31.723, 0.0, 7.776], [-3.525, 0.0, 7.776], [-7.05, 0.0, 7.776], [-10.574, 0.0, 7.776], [-14.099, 0.0, 7.776], [-17.624, 0.0, 7.776], [-21.149, 0.0, 7.776], [-24.673, 0.0, 7.776], [-26.436, 2.747, 7.14], [-29.961, 2.747, 7.14], [-1.762, 2.747, 7.14], [-5.287, 2.747, 7.14], [-8.812, 2.747, 7.14], [-12.337, 2.747, 7.14], [-15.862, 2.747, 7.14], [-19.386, 2.747, 7.14], [-22.911, 2.747, 7.14]]}}, {"contact_thickness": "8 planes", "contact_strains": [0.0065, 0.0048], "area_A2": 174.3, "weight": 0.5, "values": {"electron_barrier_eV": 0.202, "hole_barrier_eV": 1.875, "work_function_of_slab_underside_eV": 3.621, "vacuum_level_change_on_adding_sheet_eV": 0.818, "rigid_work_of_separation_J_per_m2": 0.43, "spacing_between_outer_planes_A": 2.972}, "largest_force_eV_per_A": 0.024, "structure_from_learned_potential": {"cell_A": [[0.0, 5.495, 0.0], [-31.723, 0.0, 0.0], [0.0, 0.0, 29.702]], "symbols": ["Mo", "S", "S", "Mo", "S", "S", "Mo", "S", "S", "Mo", "S", "S", "Mo", "S", "S", "Mo", "S", "S", "Mo", "S", "S", "Mo", "S", "S", "Mo", "S", "S", "Mo", "S", "S", "Mo", "S", "S", "Mo", "S", "S", "Mo", "S", "S", "Mo", "S", "S", "Mo", "S", "S", "Mo", "S", "S", "Mo", "S", "S", "Mo", "S", "S", "Mo", "S", "S", "Mo", "S", "S", "Tl", "Tl", "Tl", "Tl", "Tl", "Tl", "Tl", "Tl", "Tl", "Tl", "Tl", "Tl", "Tl", "Tl", "Tl", "Tl", "Tl", "Tl", "Tl", "Tl", "Tl", "Tl", "Tl", "Tl", "Tl", "Tl", "Tl", "Tl", "Tl", "Tl", "Tl", "Tl", "Tl", "Tl", "Tl", "Tl", "Tl", "Tl", "Tl", "Tl", "Tl", "Tl", "Tl", "Tl", "Tl", "Tl", "Tl", "Tl", "Tl", "Tl", "Tl", "Tl", "Tl", "Tl", "Tl", "Tl", "Tl", "Tl", "Tl", "Tl", "Tl", "Tl", "Tl", "Tl", "Tl", "Tl", "Tl", "Tl", "Tl", "Tl", "Tl", "Tl"], "positions_A": [[-49.094, 3.669, 21.134], [-49.102, 5.506, 22.695], [-49.086, 5.507, 19.596], [-50.681, 6.427, 21.129], [-50.693, 8.256, 22.688], [-50.669, 8.254, 19.563], [-45.924, 3.669, 21.14], [-45.922, 5.507, 22.7], [-45.925, 5.508, 19.604], [-47.509, 6.429, 21.143], [-47.512, 8.256, 22.702], [-47.506, 8.254, 19.576], [-42.751, 3.671, 21.124], [-42.742, 5.507, 22.687], [-42.763, 5.509, 19.585], [-44.336, 6.429, 21.138], [-44.33, 8.257, 22.698], [-44.344, 8.255, 19.572], [-39.579, 3.671, 21.099], [-39.567, 5.506, 22.661], [-39.597, 5.508, 19.557], [-41.166, 6.428, 21.118], [-41.153, 8.257, 22.676], [-41.177, 8.255, 19.551], [-36.407, 3.671, 21.07], [-36.395, 5.505, 22.631], [-36.424, 5.506, 19.523], [-37.994, 6.428, 21.088], [-37.979, 8.257, 22.648], [-38.005, 8.256, 19.524], [-33.234, 3.671, 21.046], [-33.227, 5.504, 22.607], [-33.244, 5.503, 19.494], [-34.821, 6.424, 21.058], [-34.809, 8.255, 22.619], [-34.83, 8.255, 19.498], [-30.062, 3.671, 21.04], [-30.064, 5.503, 22.601], [-30.056, 5.502, 19.487], [-31.648, 6.422, 21.041], [-31.646, 8.253, 22.602], [-31.649, 8.255, 19.483], [-26.889, 3.67, 21.056], [-26.9, 5.504, 22.616], [-26.871, 5.503, 19.506], [-28.474, 6.423, 21.046], [-28.484, 8.254, 22.608], [-28.467, 8.254, 19.488], [-23.717, 3.669, 21.084], [-23.73, 5.504, 22.645], [-23.695, 5.505, 19.54], [-25.301, 6.425, 21.072], [-25.317, 8.255, 22.632], [-25.29, 8.254, 19.509], [-20.544, 3.669, 21.112], [-20.557, 5.505, 22.674], [-20.526, 5.507, 19.571], [-22.129, 6.426, 21.103], [-22.145, 8.256, 22.661], [-22.116, 8.253, 19.536], [0.004, -0.058, 16.532], [-3.534, -0.061, 16.512], [-7.068, -0.062, 16.48], [-10.59, -0.06, 16.466], [-14.098, -0.063, 16.488], [-17.604, -0.056, 16.475], [-21.117, -0.049, 16.468], [-24.648, -0.052, 16.492], [-28.185, -0.057, 16.522], [-29.954, 2.694, 16.019], [-1.765, 2.692, 16.026], [-5.298, 2.689, 16.058], [-8.828, 2.69, 16.114], [-12.343, 2.688, 16.144], [-15.851, 2.69, 16.125], [-19.362, 2.698, 16.147], [-22.884, 2.699, 16.09], [-26.418, 2.696, 16.043], [-29.961, 0.0, 13.502], [-1.762, 0.0, 13.502], [-5.287, 0.0, 13.502], [-8.812, 0.0, 13.502], [-12.337, 0.0, 13.502], [-15.862, 0.0, 13.502], [-19.386, 0.0, 13.502], [-22.911, 0.0, 13.502], [-26.436, 0.0, 13.502], [-28.198, 2.747, 12.994], [-31.723, 2.747, 12.994], [-3.525, 2.747, 12.994], [-7.05, 2.747, 12.994], [-10.574, 2.747, 12.994], [-14.099, 2.747, 12.994], [-17.624, 2.747, 12.994], [-21.149, 2.747, 12.994], [-24.673, 2.747, 12.994], [-28.198, 0.0, 10.602], [-31.723, 0.0, 10.602], [-3.525, 0.0, 10.602], [-7.05, 0.0, 10.602], [-10.574, 0.0, 10.602], [-14.099, 0.0, 10.602], [-17.624, 0.0, 10.602], [-21.149, 0.0, 10.602], [-24.673, 0.0, 10.602], [-26.436, 2.747, 10.026], [-29.961, 2.747, 10.026], [-1.762, 2.747, 10.026], [-5.287, 2.747, 10.026], [-8.812, 2.747, 10.026], [-12.337, 2.747, 10.026], [-15.862, 2.747, 10.026], [-19.386, 2.747, 10.026], [-22.911, 2.747, 10.026], [-26.436, 0.0, 7.649], [-29.961, 0.0, 7.649], [-1.762, 0.0, 7.649], [-5.287, 0.0, 7.649], [-8.812, 0.0, 7.649], [-12.337, 0.0, 7.649], [-15.862, 0.0, 7.649], [-19.386, 0.0, 7.649], [-22.911, 0.0, 7.649], [-24.673, 2.747, 7.0], [-28.198, 2.747, 7.0], [-31.723, 2.747, 7.0], [-3.525, 2.747, 7.0], [-7.05, 2.747, 7.0], [-10.574, 2.747, 7.0], [-14.099, 2.747, 7.0], [-17.624, 2.747, 7.0], [-21.149, 2.747, 7.0]]}, "structure_after_dft": {"cell_A": [[0.0, 5.495, 0.0], [-31.723, 0.0, 0.0], [0.0, 0.0, 29.702]], "symbols": ["Mo", "S", "S", "Mo", "S", "S", "Mo", "S", "S", "Mo", "S", "S", "Mo", "S", "S", "Mo", "S", "S", "Mo", "S", "S", "Mo", "S", "S", "Mo", "S", "S", "Mo", "S", "S", "Mo", "S", "S", "Mo", "S", "S", "Mo", "S", "S", "Mo", "S", "S", "Mo", "S", "S", "Mo", "S", "S", "Mo", "S", "S", "Mo", "S", "S", "Mo", "S", "S", "Mo", "S", "S", "Tl", "Tl", "Tl", "Tl", "Tl", "Tl", "Tl", "Tl", "Tl", "Tl", "Tl", "Tl", "Tl", "Tl", "Tl", "Tl", "Tl", "Tl", "Tl", "Tl", "Tl", "Tl", "Tl", "Tl", "Tl", "Tl", "Tl", "Tl", "Tl", "Tl", "Tl", "Tl", "Tl", "Tl", "Tl", "Tl", "Tl", "Tl", "Tl", "Tl", "Tl", "Tl", "Tl", "Tl", "Tl", "Tl", "Tl", "Tl", "Tl", "Tl", "Tl", "Tl", "Tl", "Tl", "Tl", "Tl", "Tl", "Tl", "Tl", "Tl", "Tl", "Tl", "Tl", "Tl", "Tl", "Tl", "Tl", "Tl", "Tl", "Tl", "Tl", "Tl"], "positions_A": [[-49.091, 3.693, 21.182], [-49.107, 5.525, 22.745], [-49.073, 5.524, 19.635], [-50.674, 6.443, 21.166], [-50.702, 8.276, 22.716], [-50.649, 8.27, 19.591], [-45.925, 3.693, 21.193], [-45.919, 5.526, 22.756], [-45.933, 5.524, 19.646], [-47.508, 6.444, 21.201], [-47.514, 8.277, 22.751], [-47.503, 8.27, 19.625], [-42.758, 3.693, 21.155], [-42.732, 5.525, 22.717], [-42.79, 5.524, 19.608], [-44.343, 6.444, 21.187], [-44.323, 8.277, 22.737], [-44.36, 8.27, 19.611], [-39.589, 3.692, 21.083], [-39.553, 5.523, 22.644], [-39.634, 5.524, 19.534], [-41.176, 6.442, 21.129], [-41.139, 8.275, 22.678], [-41.208, 8.27, 19.554], [-36.416, 3.69, 21.003], [-36.384, 5.52, 22.563], [-36.456, 5.524, 19.452], [-38.006, 6.44, 21.048], [-37.964, 8.272, 22.598], [-38.041, 8.27, 19.476], [-33.239, 3.689, 20.947], [-33.223, 5.518, 22.507], [-33.259, 5.523, 19.395], [-34.83, 6.437, 20.976], [-34.801, 8.269, 22.527], [-34.854, 8.27, 19.405], [-30.059, 3.689, 20.936], [-30.066, 5.518, 22.496], [-30.051, 5.523, 19.384], [-31.65, 6.436, 20.941], [-31.644, 8.268, 22.492], [-31.654, 8.27, 19.371], [-26.881, 3.689, 20.975], [-26.908, 5.519, 22.535], [-26.848, 5.523, 19.423], [-28.468, 6.437, 20.955], [-28.488, 8.268, 22.506], [-28.452, 8.27, 19.385], [-23.707, 3.691, 21.048], [-23.743, 5.522, 22.609], [-23.662, 5.524, 19.498], [-25.29, 6.438, 21.015], [-25.329, 8.271, 22.565], [-25.258, 8.27, 19.443], [-20.536, 3.692, 21.127], [-20.568, 5.524, 22.689], [-20.497, 5.524, 19.579], [-22.118, 6.441, 21.096], [-22.159, 8.274, 22.645], [-22.084, 8.27, 19.522], [0.012, -0.075, 16.535], [-3.473, -0.075, 16.539], [-6.982, -0.072, 16.539], [-10.522, -0.065, 16.53], [-14.083, -0.059, 16.532], [-17.647, -0.059, 16.528], [-21.204, -0.064, 16.532], [-24.732, -0.07, 16.539], [-28.231, -0.075, 16.537], [-29.968, 2.683, 15.847], [-1.733, 2.683, 15.85], [-5.23, 2.684, 15.864], [-8.753, 2.689, 15.89], [-12.302, 2.695, 15.904], [-15.863, 2.698, 15.898], [-19.422, 2.695, 15.898], [-22.963, 2.69, 15.883], [-26.476, 2.685, 15.857], [-29.961, 0.0, 13.636], [-1.762, 0.0, 13.636], [-5.287, 0.0, 13.636], [-8.812, 0.0, 13.636], [-12.337, 0.0, 13.636], [-15.862, 0.0, 13.636], [-19.386, 0.0, 13.636], [-22.911, 0.0, 13.636], [-26.436, 0.0, 13.636], [-28.198, 2.747, 12.891], [-31.723, 2.747, 12.891], [-3.525, 2.747, 12.891], [-7.05, 2.747, 12.891], [-10.574, 2.747, 12.891], [-14.099, 2.747, 12.891], [-17.624, 2.747, 12.891], [-21.149, 2.747, 12.891], [-24.673, 2.747, 12.891], [-28.198, 0.0, 10.772], [-31.723, 0.0, 10.772], [-3.525, 0.0, 10.772], [-7.05, 0.0, 10.772], [-10.574, 0.0, 10.772], [-14.099, 0.0, 10.772], [-17.624, 0.0, 10.772], [-21.149, 0.0, 10.772], [-24.673, 0.0, 10.772], [-26.436, 2.747, 9.967], [-29.961, 2.747, 9.967], [-1.762, 2.747, 9.967], [-5.287, 2.747, 9.967], [-8.812, 2.747, 9.967], [-12.337, 2.747, 9.967], [-15.862, 2.747, 9.967], [-19.386, 2.747, 9.967], [-22.911, 2.747, 9.967], [-26.436, 0.0, 7.858], [-29.961, 0.0, 7.858], [-1.762, 0.0, 7.858], [-5.287, 0.0, 7.858], [-8.812, 0.0, 7.858], [-12.337, 0.0, 7.858], [-15.862, 0.0, 7.858], [-19.386, 0.0, 7.858], [-22.911, 0.0, 7.858], [-24.673, 2.747, 7.003], [-28.198, 2.747, 7.003], [-31.723, 2.747, 7.003], [-3.525, 2.747, 7.003], [-7.05, 2.747, 7.003], [-10.574, 2.747, 7.003], [-14.099, 2.747, 7.003], [-17.624, 2.747, 7.003], [-21.149, 2.747, 7.003]]}}], "notes_on_the_results": {"notes": ["in the slab's own method the sheet's conduction edge lies at +0.08 eV from the Fermi level, so with 0.1 eV of smearing electrons enter that band and hold the Fermi level there; the electron barrier uses HSE06's edge with its spin–orbit shift, which lies at +0.17 eV from that one"]}, "run_times": ["starting structure from the learned potential PET-MAD, 2 runs (114 to 132 atoms): 52 to 65 s each on 16 vCPUs (Intel Xeon).", "r²SCAN+rVV10 relaxation in our DFT code, 2 runs (114 to 132 atoms): 819 to 1,629 s each on 60 vCPUs (AMD EPYC, Intel Xeon).", "r²SCAN+rVV10 single point in our DFT code, 2 runs (114 to 132 atoms): 316 to 398 s each on 60 vCPUs (Intel Xeon).", "r²SCAN+rVV10 single points on the whole and its two parts in our DFT code, 2 runs (114 to 132 atoms): 236 to 359 s each on 60 vCPUs (AMD EPYC)."]}